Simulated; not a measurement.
{"formula": "C10H40Mn2N10S6Sn2", "space_group": "P-1", "property": "electric field gradients and quadrupole couplings", "method": {"name": "r²SCAN+rVV10", "program": "dft", "known_error": "In our tests on 74 crystals, none a known magnet or with a U, 83 quadrupole couplings lay typically 10% from the measured ones, but small ones can be far off, and in four salts with nearly degenerate d orbitals Fe's Mössbauer splittings were mostly 1.6 to 3 times too large."}, "notes": ["The gradients are for atoms at rest. Vzz is the tensor's principal value of largest size. A coupling is the size of eQVzz/h, for the isotope's tabulated quadrupole moment Q (Stone, IAEA, INDC(NDS)-0833, 2021). A site's number counts its element's sites in the structure's order.", "Spin–orbit coupling is left out, which can move the gradients at and beside Sn. In our tests it moved some heavy elements' by next to nothing, and Bi's in Bi₂Se₃ by over half.", "The gradients are those of the magnetic state, whose order, uneven filling of the orbitals or slight distortion can give a site a gradient or an asymmetry that the structure's symmetry forbids. Where it makes a site's atoms differ, the largest is given. An NQR line leaves out the hyperfine field of that order, which would split it.", "Our tests had no ²H, and no ¹⁴N in a molecule. Where water or a CH₃, NH₃ or NH₄ group turns, a measured coupling is an average, and can be far smaller.", "The remaining notes are on the crystal's structure and ground state.", "Without a U, the gap in r²SCAN+rVV10 of a compound with moments on an open d shell can be several times too narrow.", "r²SCAN+rVV10 can choose the wrong magnetic order, or give one to a crystal that really has none."], "caution": "Some of these results are doubtful; see the notes after them.", "structure": {"cell": {"a": 8.962, "b": 9.592, "c": 10.294, "alpha": 115.36, "beta": 94.87, "gamma": 109.19}, "sites": [["N", "2i", 0.0423, 0.336, 0.3612], ["N", "2i", 0.1074, 0.6401, 0.2772], ["N", "2i", 0.2562, 0.218, 0.2011], ["N", "2i", 0.2802, 0.4096, 0.011], ["N", "2i", 0.388, 0.6099, 0.384], ["H", "2i", -0.0094, 0.608, 0.2885], ["H", "2i", 0.0284, 0.1531, 0.4327], ["H", "2i", 0.0354, 0.9261, 0.7622], ["H", "2i", 0.0755, 0.6739, 0.6519], ["H", "2i", 0.105, 0.429, 0.4683], ["H", "2i", 0.1106, 0.6783, 0.198], ["H", "2i", 0.1903, 0.7535, 0.5089], ["H", "2i", 0.2045, 0.1024, 0.1075], ["H", "2i", 0.2403, 0.0804, 0.3198], ["H", "2i", 0.2302, 0.9013, 0.4436], ["H", "2i", 0.2262, 0.4454, 0.9467], ["H", "2i", 0.2589, 0.2864, 0.9437], ["H", "2i", 0.3147, 0.303, 0.4302], ["H", "2i", 0.3793, 0.2615, 0.2108], ["H", "2i", 0.3798, 0.5979, 0.4776], ["H", "2i", 0.4382, 0.8068, 0.3318], ["H", "2i", 0.4819, 0.8775, 0.526], ["H", "2i", 0.4804, 0.6431, 0.1294], ["H", "2i", 0.4923, 0.597, 0.3605], ["H", "2i", 0.4881, 0.5264, 0.8645], ["Mn", "2i", 0.1537, 0.403, 0.193], ["Sn", "2i", 0.3334, 0.8153, 0.9225], ["C", "2i", 0.0544, 0.179, 0.3411], ["C", "2i", 0.2257, 0.1931, 0.3293], ["C", "2i", 0.2265, 0.7769, 0.419], ["C", "2i", 0.3963, 0.7781, 0.4179], ["C", "2i", 0.4583, 0.5102, 0.0627], ["S", "2i", 0.1045, 0.7817, 0.021], ["S", "2i", 0.3032, 0.5759, 0.7014], ["S", "2i", 0.4114, 0.0633, 0.8825]], "relaxed_in": "r²SCAN+rVV10", "starting_structure": "a measured one from the Crystallography Open Database"}, "values": {"sites": {"N1": {"Vzz_1e21_V_per_m2": -7.55, "asymmetry": 0.31, "isotope": "14N", "quadrupole_coupling_size_MHz": 3.73, "highest_NQR_line_MHz": 3.09}, "N2": {"Vzz_1e21_V_per_m2": -7.52, "asymmetry": 0.35, "isotope": "14N", "quadrupole_coupling_size_MHz": 3.72, "highest_NQR_line_MHz": 3.12}, "N3": {"Vzz_1e21_V_per_m2": -7.3, "asymmetry": 0.33, "isotope": "14N", "quadrupole_coupling_size_MHz": 3.61, "highest_NQR_line_MHz": 3.01}, "N4": {"Vzz_1e21_V_per_m2": -7.58, "asymmetry": 0.22, "isotope": "14N", "quadrupole_coupling_size_MHz": 3.75, "highest_NQR_line_MHz": 3.02}, "N5": {"Vzz_1e21_V_per_m2": -7.81, "asymmetry": 0.28, "isotope": "14N", "quadrupole_coupling_size_MHz": 3.86, "highest_NQR_line_MHz": 3.17}, "H1": {"Vzz_1e21_V_per_m2": 3.32, "asymmetry": 0.13, "isotope": "2H", "quadrupole_coupling_size_MHz": 0.23, "highest_NQR_line_MHz": 0.18}, "H2": {"Vzz_1e21_V_per_m2": 2.68, "asymmetry": 0.05, "isotope": "2H", "quadrupole_coupling_size_MHz": 0.185, "highest_NQR_line_MHz": 0.142}, "H3": {"Vzz_1e21_V_per_m2": 2.67, "asymmetry": 0.05, "isotope": "2H", "quadrupole_coupling_size_MHz": 0.184, "highest_NQR_line_MHz": 0.141}, "H4": {"Vzz_1e21_V_per_m2": 3.37, "asymmetry": 0.12, "isotope": "2H", "quadrupole_coupling_size_MHz": 0.233, "highest_NQR_line_MHz": 0.182}, "H5": {"Vzz_1e21_V_per_m2": 3.19, "asymmetry": 0.13, "isotope": "2H", "quadrupole_coupling_size_MHz": 0.22, "highest_NQR_line_MHz": 0.173}, "H6": {"Vzz_1e21_V_per_m2": 3.15, "asymmetry": 0.13, "isotope": "2H", "quadrupole_coupling_size_MHz": 0.218, "highest_NQR_line_MHz": 0.17}, "H7": {"Vzz_1e21_V_per_m2": 2.74, "asymmetry": 0.04, "isotope": "2H", "quadrupole_coupling_size_MHz": 0.189, "highest_NQR_line_MHz": 0.144}, "H8": {"Vzz_1e21_V_per_m2": 3.34, "asymmetry": 0.11, "isotope": "2H", "quadrupole_coupling_size_MHz": 0.231, "highest_NQR_line_MHz": 0.179}, "H9": {"Vzz_1e21_V_per_m2": 2.67, "asymmetry": 0.05, "isotope": "2H", "quadrupole_coupling_size_MHz": 0.185, "highest_NQR_line_MHz": 0.141}, "H10": {"Vzz_1e21_V_per_m2": 2.69, "asymmetry": 0.04, "isotope": "2H", "quadrupole_coupling_size_MHz": 0.186, "highest_NQR_line_MHz": 0.142}, "H11": {"Vzz_1e21_V_per_m2": 3.51, "asymmetry": 0.12, "isotope": "2H", "quadrupole_coupling_size_MHz": 0.243, "highest_NQR_line_MHz": 0.19}, "H12": {"Vzz_1e21_V_per_m2": 3.43, "asymmetry": 0.11, "isotope": "2H", "quadrupole_coupling_size_MHz": 0.237, "highest_NQR_line_MHz": 0.184}, "H13": {"Vzz_1e21_V_per_m2": 2.71, "asymmetry": 0.05, "isotope": "2H", "quadrupole_coupling_size_MHz": 0.187, "highest_NQR_line_MHz": 0.143}, "H14": {"Vzz_1e21_V_per_m2": 3.31, "asymmetry": 0.11, "isotope": "2H", "quadrupole_coupling_size_MHz": 0.229, "highest_NQR_line_MHz": 0.178}, "H15": {"Vzz_1e21_V_per_m2": 3.23, "asymmetry": 0.12, "isotope": "2H", "quadrupole_coupling_size_MHz": 0.223, "highest_NQR_line_MHz": 0.174}, "H16": {"Vzz_1e21_V_per_m2": 2.66, "asymmetry": 0.06, "isotope": "2H", "quadrupole_coupling_size_MHz": 0.184, "highest_NQR_line_MHz": 0.14}, "H17": {"Vzz_1e21_V_per_m2": 2.66, "asymmetry": 0.05, "isotope": "2H", "quadrupole_coupling_size_MHz": 0.184, "highest_NQR_line_MHz": 0.14}, "H18": {"Vzz_1e21_V_per_m2": 2.68, "asymmetry": 0.06, "isotope": "2H", "quadrupole_coupling_size_MHz": 0.185, "highest_NQR_line_MHz": 0.142}, "H19": {"Vzz_1e21_V_per_m2": 3.49, "asymmetry": 0.11, "isotope": "2H", "quadrupole_coupling_size_MHz": 0.241, "highest_NQR_line_MHz": 0.188}, "H20": {"Vzz_1e21_V_per_m2": 2.56, "asymmetry": 0.05, "isotope": "2H", "quadrupole_coupling_size_MHz": 0.177, "highest_NQR_line_MHz": 0.135}, "Mn": {"Vzz_1e21_V_per_m2": 1.46, "asymmetry": 0.96, "Vzz_axis": "at 79° to its shortest bond (to N)", "isotope": "55Mn", "quadrupole_coupling_size_MHz": 11.7, "highest_NQR_line_MHz": 3.11}, "Sn": {"Vzz_1e21_V_per_m2": 12.1, "asymmetry": 0.79}, "C1": {"Vzz_1e21_V_per_m2": 2.51, "asymmetry": 0.19}, "C2": {"Vzz_1e21_V_per_m2": 2.36, "asymmetry": 0.31}, "C3": {"Vzz_1e21_V_per_m2": 2.39, "asymmetry": 0.21}, "C4": {"Vzz_1e21_V_per_m2": 2.44, "asymmetry": 0.22}, "C5": {"Vzz_1e21_V_per_m2": 2.73, "asymmetry": 0.4}, "S1": {"Vzz_1e21_V_per_m2": 15.1, "asymmetry": 0.19, "isotope": "33S", "quadrupole_coupling_size_MHz": 25.4, "highest_NQR_line_MHz": 12.8}, "S2": {"Vzz_1e21_V_per_m2": 15.6, "asymmetry": 0.06, "isotope": "33S", "quadrupole_coupling_size_MHz": 26.1, "highest_NQR_line_MHz": 13.1}, "S3": {"Vzz_1e21_V_per_m2": -14.1, "asymmetry": 0.49, "isotope": "33S", "quadrupole_coupling_size_MHz": 23.6, "highest_NQR_line_MHz": 12.2}}}, "ground_state": {"method": "r²SCAN+rVV10", "program": "dft", "energy_above_hull_meV_per_atom": 64, "magnetic_order": "antiferromagnetic"}, "notes_on_the_results": {"notes": ["By Löwdin's projections, Mn's d orbitals hold 5.26 electrons, and dxy + dx²−y² − (dxz + dyz)/2 − dz² is 0.00, with z along the axis of Vzz. These counts move charge from anions to cations, so they compare only between sites with like neighbours, and to about 0.03 electron. A positive imbalance makes Vzz more positive, but uneven p orbitals, which aren't counted, often outweigh it.", "Where the asymmetry is near 1, Vzz's sign and axis say little."]}, "run_times": {"this_property": ["r²SCAN+rVV10 single point with electric field gradients (70 atoms, 64 k-points, spin-polarised): 3.0 min on 16 vCPUs (AMD EPYC).", "r²SCAN+rVV10 single point (70 atoms, 64 k-points, spin-polarised): 4.2 min on 16 vCPUs (AMD EPYC).", "Together these used 1.9 vCPU-hours."]}}